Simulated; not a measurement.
{"formula": "La3IrGe3", "space_group": "C2/m", "property": "Bader charges", "method": {"name": "r²SCAN, with Bader's analysis of the density", "program": "our DFT code", "known_error": "In our tests on over 100 crystals, our DFT code's and VASP's mean charges of an element differed by 0.01 e in the median, and by about 0.3 e at most, in perchlorates, where our DFT code's match a calculation with all the electrons."}, "notes": ["Sites are numbered by element in the order of the structure's list, and are given only where an element's atoms differ by 0.05 e or more.", "A Bader charge is not an oxidation state: in a salt it's usually smaller, and in an alloy it also counts how the atoms share the space.", "Our own script averages the atoms' charges, and gives any maximum of the density on a bond between two like atoms of a non-metal or metalloid to those atoms.", "Electrons between the atoms, as in an electride, count as an atom's unless the density has a maximum there.", "The values leave out spin–orbit coupling.", "The remaining notes are on the crystal's structure and ground state.", "r²SCAN can give a metal moments that are too large, or that the real one lacks, and can choose the wrong order."], "caution": "The crystal's structure or ground state is in some doubt; see the notes after the results.", "structure": {"cell": {"a": 11.35, "b": 4.436, "c": 14.606, "beta": 109.5}, "sites": [["La", "4i", 0.0297, 0, 0.3862], ["La", "4i", 0.1077, 0, 0.9224], ["La", "4i", 0.2447, 0, 0.2343], ["Ir", "4i", 0.2538, 0, 0.6156], ["Ge", "4i", 0.3332, 0, 0.4617], ["Ge", "4i", 0.3968, 0, 0.925], ["Ge", "4i", 0.458, 0, 0.7654]], "relaxed_in": "r²SCAN", "starting_structure": "a calculated one from the Alexandria database"}, "values": {"mean_charges_e": {"La": 1.37, "Ir": -1.45, "Ge": -0.88}, "charges_of_unlike_sites_e": {"La1": 1.47, "La2": 1.24, "La3": 1.39, "Ge1": -0.32, "Ge2": -1.22, "Ge3": -1.11}, "mean_basin_volumes_Å3": {"La": 24.1, "Ir": 25.6, "Ge": 25.1}}, "ground_state": {"method": "r²SCAN", "program": "our DFT code", "energy_above_hull_meV_per_atom": 30, "magnetic_order": "ferromagnetic", "kind_of_order_is_decided_in_this_method": false}, "notes_on_the_results": {"notes": ["The remaining notes are on the crystal's structure and ground state.", "The magnetic order is undecided, since the lowest states are too close to rank with confidence."]}, "run_times": {"this_property": ["Our DFT code, r²SCAN single point with Bader charges (14 atoms, 384 k-points, spin-polarised): 1.9 min on 16 vCPUs (AMD EPYC)."]}}